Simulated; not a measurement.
{"series": "On ScF₃(100) at its fivefold site, a compound of Si hands one Cl to one Sc atom, and leaves with one of the surface's halogen atoms", "what_changes": "the ligands that stay", "about": "These values are gathered from the members' own records, and the series may have further members that aren't given here. A pair of members is compared in the methods that have both. The methods disagree on it if two put it in opposite orders, each by more than any stated margin, and it's otherwise too close to tell if one is within that margin. Signs are counted likewise. A percentage is null where the mean size is within the margin. Agreement between methods doesn't show that they're right.", "quantities": [{"quantity": "the barrier from the lowest earlier minimum on the surface to the saddle, in eV", "methods_and_checks": ["A model of a step in thermal atomic layer etching. Materials and reagents are varied systematically, so this pair needn't be a known or workable etch. A star marks what is bound to the surface. Each gas is the one written molecule, though some would condense or form dimers, as those of Al and Ga do strongly. Plane-wave PAW DFT on slabs in the DFT code, with no zero-point terms. A learned potential proposed the structures, r²SCAN+rVV10 converged them, and any other method is a single point on those. This sort missed our check against the temperatures at which chlorosilanes begin to exchange Cl for F on fluoride powders, which tests only an order. Over 14 cases, the path's highest point over the free reagent in r²SCAN+rVV10 put 16 of 22 like pairs (73%) in the measured order, where the mark was 75% and chance gives 50%. No other reagent or sort of surface was tested. Si(CH₃)₄, which doesn't react, lay above SiCl₄ on 5 of the 5 fluorides that have both values, where the mark was 5 of 6. No single step's measured barrier was found. RPBE has no dispersion term, so can put a state that dispersion binds, as it does a large adsorbed molecule, far too high. The methods' agreement is therefore also counted without it. A search with twice the effort and another seed led DFT to a highest saddle or a product over 0.1 eV lower in 8 of 28 repeated cases (by up to 1.19 eV), and to another sort of outcome in 3. On bare oxides alone, it found a lower one in 4 of 7. "], "members": [{"member": "SiCl(CH₃)₃", "note": "F* + SiCl(CH₃)₃ → Cl* + SiF(CH₃)₃. Si goes to a terminal F that isn't bonded to that Sc atom.", "r²SCAN+rVV10": 0.71, "HSE06-D3(BJ)": 0.81, "rev-vdW-DF2": 0.81, "RPBE": 1.24, "ωB97M-V": 0.65}, {"member": "SiCl₂(CH₃)₂", "note": "F* + SiCl₂(CH₃)₂ → Cl* + SiFCl(CH₃)₂. Si goes to a terminal F that isn't bonded to that Sc atom.", "r²SCAN+rVV10": 0.61, "HSE06-D3(BJ)": 0.69, "rev-vdW-DF2": 0.69, "RPBE": 1.09, "ωB97M-V": 0.57}, {"member": "SiCl₃(CH₃)", "note": "F* + SiCl₃(CH₃) → Cl* + SiFCl₂(CH₃). Si goes to a terminal F that isn't bonded to that Sc atom. Its own record lists a doubt. It counts from the gas bound at another site.", "r²SCAN+rVV10": 0.3, "HSE06-D3(BJ)": 0.37, "rev-vdW-DF2": 0.35, "RPBE": 0.69, "ωB97M-V": 0.27}, {"member": "SiCl₄", "note": "F* + SiCl₄ → Cl* + SiFCl₃. Si goes to a terminal F that isn't bonded to that Sc atom.", "r²SCAN+rVV10": 0.3, "HSE06-D3(BJ)": 0.36, "rev-vdW-DF2": 0.35, "RPBE": 0.73, "ωB97M-V": 0.26}, {"member": "SiHCl(CH₃)₂", "note": "F* + SiHCl(CH₃)₂ → Cl* + SiHF(CH₃)₂. Si goes to a terminal F that isn't bonded to that Sc atom. In r²SCAN+rVV10 this path's own products lie 0.3 eV above the saddle.", "r²SCAN+rVV10": 0.37, "HSE06-D3(BJ)": 0.41, "rev-vdW-DF2": 0.45, "RPBE": 0.63, "ωB97M-V": 0.32}], "agreement": {"margin": 0.03, "all methods but RPBE": {"on_each_member's_sign": {"agree": 5, "disagree": 0}, "on_each_pair's_order": {"agree": 9, "disagree": 0, "too_close_to_tell": 1}}, "all methods": {"on_each_member's_sign": {"agree": 5, "disagree": 0}, "on_each_pair's_order": {"agree": 7, "disagree": 2, "too_close_to_tell": 1}}, "HSE06-D3(BJ) against r²SCAN+rVV10": {"on_each_member's_sign": {"agree": 5, "disagree": 0}, "on_each_pair's_order": {"agree": 9, "disagree": 0, "too_close_to_tell": 1}, "mean_difference": 0.07, "mean_absolute_difference_as_percent_of_the_mean_size": 15.3, "mean_absolute_difference_in_changes_between_members_as_percent_of_their_mean_size": 12.4}, "rev-vdW-DF2 against r²SCAN+rVV10": {"on_each_member's_sign": {"agree": 5, "disagree": 0}, "on_each_pair's_order": {"agree": 9, "disagree": 0, "too_close_to_tell": 1}, "mean_difference": 0.072, "mean_absolute_difference_as_percent_of_the_mean_size": 15.7, "mean_absolute_difference_in_changes_between_members_as_percent_of_their_mean_size": 11.5}, "ωB97M-V against r²SCAN+rVV10": {"on_each_member's_sign": {"agree": 5, "disagree": 0}, "on_each_pair's_order": {"agree": 9, "disagree": 0, "too_close_to_tell": 1}, "mean_difference": -0.044, "mean_absolute_difference_as_percent_of_the_mean_size": 9.6, "mean_absolute_difference_in_changes_between_members_as_percent_of_their_mean_size": 6.2}, "RPBE against r²SCAN+rVV10": {"on_each_member's_sign": {"agree": 5, "disagree": 0}, "on_each_pair's_order": {"agree": 7, "disagree": 2, "too_close_to_tell": 1}, "mean_difference": 0.418, "mean_absolute_difference_as_percent_of_the_mean_size": 91.3, "mean_absolute_difference_in_changes_between_members_as_percent_of_their_mean_size": 55.8}}}, {"quantity": "the largest rise on the whole way from the reactants to the products, any desorption included, in eV", "methods_and_checks": ["A model of a step in thermal atomic layer etching. Materials and reagents are varied systematically, so this pair needn't be a known or workable etch. A star marks what is bound to the surface. Each gas is the one written molecule, though some would condense or form dimers, as those of Al and Ga do strongly. Plane-wave PAW DFT on slabs in the DFT code, with no zero-point terms. A learned potential proposed the structures, r²SCAN+rVV10 converged them, and any other method is a single point on those. This sort missed our check against the temperatures at which chlorosilanes begin to exchange Cl for F on fluoride powders, which tests only an order. Over 14 cases, the path's highest point over the free reagent in r²SCAN+rVV10 put 16 of 22 like pairs (73%) in the measured order, where the mark was 75% and chance gives 50%. No other reagent or sort of surface was tested. Si(CH₃)₄, which doesn't react, lay above SiCl₄ on 5 of the 5 fluorides that have both values, where the mark was 5 of 6. No single step's measured barrier was found. RPBE has no dispersion term, so can put a state that dispersion binds, as it does a large adsorbed molecule, far too high. The methods' agreement is therefore also counted without it. A search with twice the effort and another seed led DFT to a highest saddle or a product over 0.1 eV lower in 8 of 28 repeated cases (by up to 1.19 eV), and to another sort of outcome in 3. On bare oxides alone, it found a lower one in 4 of 7. "], "members": [{"member": "SiCl(CH₃)₃", "note": "F* + SiCl(CH₃)₃ → Cl* + SiF(CH₃)₃. Si goes to a terminal F that isn't bonded to that Sc atom. In r²SCAN+rVV10 it is the leaving molecule's desorption (with any later settling of the surface), after the exchange, from the most strongly bound state that a separate search found, into which no path was calculated. Along the path alone it's 0.88 eV.", "r²SCAN+rVV10": 1.36, "HSE06-D3(BJ)": 1.4, "rev-vdW-DF2": 1.22, "RPBE": 1.24, "ωB97M-V": 1.4}, {"member": "SiCl₂(CH₃)₂", "note": "F* + SiCl₂(CH₃)₂ → Cl* + SiFCl(CH₃)₂. Si goes to a terminal F that isn't bonded to that Sc atom. In r²SCAN+rVV10 it is the leaving molecule's desorption (with any later settling of the surface), after the exchange, from the most strongly bound state that a separate search found, into which no path was calculated. Along the path alone it's 0.68 eV.", "r²SCAN+rVV10": 1.15, "HSE06-D3(BJ)": 1.2, "rev-vdW-DF2": 1.0, "RPBE": 1.14, "ωB97M-V": 1.18}, {"member": "SiCl₃(CH₃)", "note": "F* + SiCl₃(CH₃) → Cl* + SiFCl₂(CH₃). Si goes to a terminal F that isn't bonded to that Sc atom. In r²SCAN+rVV10 it is the leaving molecule's desorption (with any later settling of the surface), after the exchange, from the most strongly bound state that a separate search found, into which no path was calculated. Along the path alone it's 0.53 eV. Its own record lists a doubt. ", "HSE06-D3(BJ)": 0.97, "rev-vdW-DF2": 0.78, "RPBE": 0.85, "ωB97M-V": 0.96}, {"member": "SiCl₄", "note": "F* + SiCl₄ → Cl* + SiFCl₃. Si goes to a terminal F that isn't bonded to that Sc atom. In r²SCAN+rVV10 it is the leaving molecule's desorption (with any later settling of the surface), after the exchange, from the most strongly bound state that a separate search found, into which no path was calculated. Along the path alone it's 0.37 eV.", "r²SCAN+rVV10": 0.84, "HSE06-D3(BJ)": 0.85, "rev-vdW-DF2": 0.69, "RPBE": 0.96, "ωB97M-V": 0.85}, {"member": "SiHCl(CH₃)₂", "note": "F* + SiHCl(CH₃)₂ → Cl* + SiHF(CH₃)₂. Si goes to a terminal F that isn't bonded to that Sc atom. In r²SCAN+rVV10 this path's own products lie 0.3 eV above the saddle. In r²SCAN+rVV10 it is the leaving molecule's desorption (with any later settling of the surface), after the exchange, from the most strongly bound state that a separate search found, into which no path was calculated. Along the path alone it's 0.74 eV.", "r²SCAN+rVV10": 1.25, "HSE06-D3(BJ)": 1.28, "rev-vdW-DF2": 1.09, "RPBE": 0.65, "ωB97M-V": 1.28}]}, {"quantity": "the saddle's energy from the gas, in eV", "methods_and_checks": ["A model of a step in thermal atomic layer etching. Materials and reagents are varied systematically, so this pair needn't be a known or workable etch. A star marks what is bound to the surface. Each gas is the one written molecule, though some would condense or form dimers, as those of Al and Ga do strongly. Plane-wave PAW DFT on slabs in the DFT code, with no zero-point terms. A learned potential proposed the structures, r²SCAN+rVV10 converged them, and any other method is a single point on those. This sort missed our check against the temperatures at which chlorosilanes begin to exchange Cl for F on fluoride powders, which tests only an order. Over 14 cases, the path's highest point over the free reagent in r²SCAN+rVV10 put 16 of 22 like pairs (73%) in the measured order, where the mark was 75% and chance gives 50%. No other reagent or sort of surface was tested. Si(CH₃)₄, which doesn't react, lay above SiCl₄ on 5 of the 5 fluorides that have both values, where the mark was 5 of 6. No single step's measured barrier was found. RPBE has no dispersion term, so can put a state that dispersion binds, as it does a large adsorbed molecule, far too high. The methods' agreement is therefore also counted without it. A search with twice the effort and another seed led DFT to a highest saddle or a product over 0.1 eV lower in 8 of 28 repeated cases (by up to 1.19 eV), and to another sort of outcome in 3. On bare oxides alone, it found a lower one in 4 of 7. "], "members": [{"member": "SiCl(CH₃)₃", "note": "F* + SiCl(CH₃)₃ → Cl* + SiF(CH₃)₃. Si goes to a terminal F that isn't bonded to that Sc atom.", "r²SCAN+rVV10": -0.38, "HSE06-D3(BJ)": -0.27, "rev-vdW-DF2": -0.08, "RPBE": 1.22, "ωB97M-V": -0.43}, {"member": "SiCl₂(CH₃)₂", "note": "F* + SiCl₂(CH₃)₂ → Cl* + SiFCl(CH₃)₂. Si goes to a terminal F that isn't bonded to that Sc atom.", "r²SCAN+rVV10": -0.38, "HSE06-D3(BJ)": -0.29, "rev-vdW-DF2": -0.1, "RPBE": 1.14, "ωB97M-V": -0.41}, {"member": "SiCl₃(CH₃)", "note": "F* + SiCl₃(CH₃) → Cl* + SiFCl₂(CH₃). Si goes to a terminal F that isn't bonded to that Sc atom. Its own record lists a doubt.", "r²SCAN+rVV10": -0.51, "HSE06-D3(BJ)": -0.45, "rev-vdW-DF2": -0.3, "RPBE": 0.85, "ωB97M-V": -0.55}, {"member": "SiCl₄", "note": "F* + SiCl₄ → Cl* + SiFCl₃. Si goes to a terminal F that isn't bonded to that Sc atom.", "r²SCAN+rVV10": -0.37, "HSE06-D3(BJ)": -0.32, "rev-vdW-DF2": -0.17, "RPBE": 0.96, "ωB97M-V": -0.4}, {"member": "SiHCl(CH₃)₂", "note": "F* + SiHCl(CH₃)₂ → Cl* + SiHF(CH₃)₂. Si goes to a terminal F that isn't bonded to that Sc atom. In r²SCAN+rVV10 this path's own products lie 0.3 eV above the saddle.", "r²SCAN+rVV10": -0.66, "HSE06-D3(BJ)": -0.61, "rev-vdW-DF2": -0.4, "RPBE": 0.65, "ωB97M-V": -0.71}], "agreement": {"margin": 0.03, "all methods but RPBE": {"on_each_member's_sign": {"agree": 5, "disagree": 0}, "on_each_pair's_order": {"agree": 7, "disagree": 0, "too_close_to_tell": 3}}, "all methods": {"on_each_member's_sign": {"agree": 0, "disagree": 5}, "on_each_pair's_order": {"agree": 7, "disagree": 0, "too_close_to_tell": 3}}, "HSE06-D3(BJ) against r²SCAN+rVV10": {"on_each_member's_sign": {"agree": 5, "disagree": 0}, "on_each_pair's_order": {"agree": 7, "disagree": 0, "too_close_to_tell": 3}, "mean_difference": 0.072, "mean_absolute_difference_as_percent_of_the_mean_size": 15.7, "mean_absolute_difference_in_changes_between_members_as_percent_of_their_mean_size": 22.5}, "rev-vdW-DF2 against r²SCAN+rVV10": {"on_each_member's_sign": {"agree": 5, "disagree": 0}, "on_each_pair's_order": {"agree": 7, "disagree": 0, "too_close_to_tell": 3}, "mean_difference": 0.25, "mean_absolute_difference_as_percent_of_the_mean_size": 54.3, "mean_absolute_difference_in_changes_between_members_as_percent_of_their_mean_size": 38.0}, "ωB97M-V against r²SCAN+rVV10": {"on_each_member's_sign": {"agree": 5, "disagree": 0}, "on_each_pair's_order": {"agree": 7, "disagree": 0, "too_close_to_tell": 3}, "mean_difference": -0.04, "mean_absolute_difference_as_percent_of_the_mean_size": 8.7, "mean_absolute_difference_in_changes_between_members_as_percent_of_their_mean_size": 8.5}, "RPBE against r²SCAN+rVV10": {"on_each_member's_sign": {"agree": 0, "disagree": 5}, "on_each_pair's_order": {"agree": 7, "disagree": 0, "too_close_to_tell": 3}, "mean_difference": 1.42, "mean_absolute_difference_as_percent_of_the_mean_size": 309.6, "mean_absolute_difference_in_changes_between_members_as_percent_of_their_mean_size": 108.5}}}, {"quantity": "the adsorption energy, in eV", "methods_and_checks": ["A model of a step in thermal atomic layer etching. Materials and reagents are varied systematically, so this pair needn't be a known or workable etch. A star marks what is bound to the surface. Each gas is the one written molecule, though some would condense or form dimers, as those of Al and Ga do strongly. Plane-wave PAW DFT on slabs in the DFT code, with no zero-point terms. A learned potential proposed the structures, r²SCAN+rVV10 converged them, and any other method is a single point on those. This sort missed our check against the temperatures at which chlorosilanes begin to exchange Cl for F on fluoride powders, which tests only an order. Over 14 cases, the path's highest point over the free reagent in r²SCAN+rVV10 put 16 of 22 like pairs (73%) in the measured order, where the mark was 75% and chance gives 50%. No other reagent or sort of surface was tested. Si(CH₃)₄, which doesn't react, lay above SiCl₄ on 5 of the 5 fluorides that have both values, where the mark was 5 of 6. No single step's measured barrier was found. RPBE has no dispersion term, so can put a state that dispersion binds, as it does a large adsorbed molecule, far too high. The methods' agreement is therefore also counted without it. A search with twice the effort and another seed led DFT to a highest saddle or a product over 0.1 eV lower in 8 of 28 repeated cases (by up to 1.19 eV), and to another sort of outcome in 3. On bare oxides alone, it found a lower one in 4 of 7. "], "members": [{"member": "SiCl(CH₃)₃", "note": "F* + SiCl(CH₃)₃ → Cl* + SiF(CH₃)₃.", "r²SCAN+rVV10": -1.09, "HSE06-D3(BJ)": -1.07, "rev-vdW-DF2": -0.89, "RPBE": -0.03, "ωB97M-V": -1.09}, {"member": "SiCl₂(CH₃)₂", "note": "F* + SiCl₂(CH₃)₂ → Cl* + SiFCl(CH₃)₂.", "r²SCAN+rVV10": -0.98, "HSE06-D3(BJ)": -0.98, "rev-vdW-DF2": -0.8, "RPBE": 0.05, "ωB97M-V": -0.98}, {"member": "SiCl₃(CH₃)", "note": "F* + SiCl₃(CH₃) → Cl* + SiFCl₂(CH₃). Its own record lists a doubt.", "r²SCAN+rVV10": -0.82, "HSE06-D3(BJ)": -0.83, "rev-vdW-DF2": -0.64, "RPBE": 0.16, "ωB97M-V": -0.82}, {"member": "SiCl₄", "note": "F* + SiCl₄ → Cl* + SiFCl₃.", "r²SCAN+rVV10": -0.67, "HSE06-D3(BJ)": -0.68, "rev-vdW-DF2": -0.51, "RPBE": 0.23, "ωB97M-V": -0.67}, {"member": "SiHCl(CH₃)₂", "note": "F* + SiHCl(CH₃)₂ → Cl* + SiHF(CH₃)₂.", "r²SCAN+rVV10": -1.03, "HSE06-D3(BJ)": -1.02, "rev-vdW-DF2": -0.84, "RPBE": 0.01, "ωB97M-V": -1.03}], "agreement": {"margin": 0.03, "all methods but RPBE": {"on_each_member's_sign": {"agree": 5, "disagree": 0}, "on_each_pair's_order": {"agree": 10, "disagree": 0}}, "all methods": {"on_each_member's_sign": {"agree": 0, "disagree": 3, "too_close_to_tell": 2}, "on_each_pair's_order": {"agree": 10, "disagree": 0}}, "HSE06-D3(BJ) against r²SCAN+rVV10": {"on_each_member's_sign": {"agree": 5, "disagree": 0}, "on_each_pair's_order": {"agree": 10, "disagree": 0}, "mean_difference": 0.002, "mean_absolute_difference_as_percent_of_the_mean_size": 1.1, "mean_absolute_difference_in_changes_between_members_as_percent_of_their_mean_size": 7.6}, "rev-vdW-DF2 against r²SCAN+rVV10": {"on_each_member's_sign": {"agree": 5, "disagree": 0}, "on_each_pair's_order": {"agree": 10, "disagree": 0}, "mean_difference": 0.182, "mean_absolute_difference_as_percent_of_the_mean_size": 19.8, "mean_absolute_difference_in_changes_between_members_as_percent_of_their_mean_size": 8.6}, "ωB97M-V against r²SCAN+rVV10": {"on_each_member's_sign": {"agree": 5, "disagree": 0}, "on_each_pair's_order": {"agree": 10, "disagree": 0}, "mean_difference": 0.0, "mean_absolute_difference_as_percent_of_the_mean_size": 0.0, "mean_absolute_difference_in_changes_between_members_as_percent_of_their_mean_size": 0.0}, "RPBE against r²SCAN+rVV10": {"on_each_member's_sign": {"agree": 0, "disagree": 3, "too_close_to_tell": 2}, "on_each_pair's_order": {"agree": 10, "disagree": 0}, "mean_difference": 1.0, "mean_absolute_difference_as_percent_of_the_mean_size": 109.2, "mean_absolute_difference_in_changes_between_members_as_percent_of_their_mean_size": 36.2}}}, {"quantity": "the reaction energy, in eV", "methods_and_checks": ["A model of a step in thermal atomic layer etching. Materials and reagents are varied systematically, so this pair needn't be a known or workable etch. A star marks what is bound to the surface. Each gas is the one written molecule, though some would condense or form dimers, as those of Al and Ga do strongly. Plane-wave PAW DFT on slabs in the DFT code, with no zero-point terms. A learned potential proposed the structures, r²SCAN+rVV10 converged them, and any other method is a single point on those. This sort missed our check against the temperatures at which chlorosilanes begin to exchange Cl for F on fluoride powders, which tests only an order. Over 14 cases, the path's highest point over the free reagent in r²SCAN+rVV10 put 16 of 22 like pairs (73%) in the measured order, where the mark was 75% and chance gives 50%. No other reagent or sort of surface was tested. Si(CH₃)₄, which doesn't react, lay above SiCl₄ on 5 of the 5 fluorides that have both values, where the mark was 5 of 6. No single step's measured barrier was found. RPBE has no dispersion term, so can put a state that dispersion binds, as it does a large adsorbed molecule, far too high. The methods' agreement is therefore also counted without it. A search with twice the effort and another seed led DFT to a highest saddle or a product over 0.1 eV lower in 8 of 28 repeated cases (by up to 1.19 eV), and to another sort of outcome in 3. On bare oxides alone, it found a lower one in 4 of 7. "], "members": [{"member": "SiCl(CH₃)₃", "note": "F* + SiCl(CH₃)₃ → Cl* + SiF(CH₃)₃.", "r²SCAN+rVV10": -0.35, "HSE06-D3(BJ)": -0.26, "rev-vdW-DF2": -0.23, "RPBE": -0.02, "ωB97M-V": -0.39}, {"member": "SiCl₂(CH₃)₂", "note": "F* + SiCl₂(CH₃)₂ → Cl* + SiFCl(CH₃)₂.", "r²SCAN+rVV10": -0.43, "HSE06-D3(BJ)": -0.33, "rev-vdW-DF2": -0.29, "RPBE": -0.09, "ωB97M-V": -0.47}, {"member": "SiCl₃(CH₃)", "note": "F* + SiCl₃(CH₃) → Cl* + SiFCl₂(CH₃). Its own record lists a doubt.", "r²SCAN+rVV10": -0.48, "HSE06-D3(BJ)": -0.38, "rev-vdW-DF2": -0.34, "RPBE": -0.12, "ωB97M-V": -0.52}, {"member": "SiCl₄", "note": "F* + SiCl₄ → Cl* + SiFCl₃.", "r²SCAN+rVV10": -0.5, "HSE06-D3(BJ)": -0.39, "rev-vdW-DF2": -0.35, "RPBE": -0.14, "ωB97M-V": -0.54}, {"member": "SiHCl(CH₃)₂", "note": "F* + SiHCl(CH₃)₂ → Cl* + SiHF(CH₃)₂.", "r²SCAN+rVV10": -0.35, "HSE06-D3(BJ)": -0.26, "rev-vdW-DF2": -0.23, "RPBE": -0.01, "ωB97M-V": -0.39}], "agreement": {"margin": 0.03, "all methods but RPBE": {"on_each_member's_sign": {"agree": 5, "disagree": 0}, "on_each_pair's_order": {"agree": 8, "disagree": 0, "too_close_to_tell": 2}}, "all methods": {"on_each_member's_sign": {"agree": 3, "disagree": 0, "too_close_to_tell": 2}, "on_each_pair's_order": {"agree": 7, "disagree": 0, "too_close_to_tell": 3}}, "HSE06-D3(BJ) against r²SCAN+rVV10": {"on_each_member's_sign": {"agree": 5, "disagree": 0}, "on_each_pair's_order": {"agree": 8, "disagree": 0, "too_close_to_tell": 2}, "mean_difference": 0.098, "mean_absolute_difference_as_percent_of_the_mean_size": 23.2, "mean_absolute_difference_in_changes_between_members_as_percent_of_their_mean_size": 11.6}, "rev-vdW-DF2 against r²SCAN+rVV10": {"on_each_member's_sign": {"agree": 5, "disagree": 0}, "on_each_pair's_order": {"agree": 8, "disagree": 0, "too_close_to_tell": 2}, "mean_difference": 0.134, "mean_absolute_difference_as_percent_of_the_mean_size": 31.8, "mean_absolute_difference_in_changes_between_members_as_percent_of_their_mean_size": 18.6}, "ωB97M-V against r²SCAN+rVV10": {"on_each_member's_sign": {"agree": 5, "disagree": 0}, "on_each_pair's_order": {"agree": 8, "disagree": 0, "too_close_to_tell": 2}, "mean_difference": -0.04, "mean_absolute_difference_as_percent_of_the_mean_size": 9.5, "mean_absolute_difference_in_changes_between_members_as_percent_of_their_mean_size": 0.0}, "RPBE against r²SCAN+rVV10": {"on_each_member's_sign": {"agree": 3, "disagree": 0, "too_close_to_tell": 2}, "on_each_pair's_order": {"agree": 7, "disagree": 0, "too_close_to_tell": 3}, "mean_difference": 0.346, "mean_absolute_difference_as_percent_of_the_mean_size": 82.0, "mean_absolute_difference_in_changes_between_members_as_percent_of_their_mean_size": 18.6}}}]}